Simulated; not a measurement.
{"material": "amorphous In₄₀Ga₂₆Sn₂₃Zn₁₁ oxide", "nominal_atomic_percent": {"Ga": 10.16, "In": 15.62, "O": 60.94, "Sn": 8.98, "Zn": 4.3}, "how_its_cells_were_made": "The learned potential PET-MAD-S 1.6 cooled 6 melts of about 101 atoms (starting temperature 3500 to 4200 K) at 76 to 230 K/ps, with its pressure corrected to DFT's, to 45% of their starting temperature, and then to 300 K in a few ps. VASP, in r²SCAN+rVV10 without spin, then relaxed each glass's atoms and volume at 0 K. Springs kept the hot anions from pairing. So fast a quench leaves more disorder than a real glass has, and the composition may really crystallise or unmix.", "cell": "Number 1 of 5. One cell's values scatter about the glass's.", "atoms_in_the_cell": {"Ga": 10, "In": 16, "O": 61, "Sn": 9, "Zn": 4}, "structure": {"method": "A learned potential's quench, last relaxed in r²SCAN+rVV10 by our DFT code.", "cubic_cell_side_angstrom": 10.776, "positions_angstrom": {"Ga": [[7.44, 2.97, 0.4], [10.57, 0.27, 3.33], [8.69, 5.66, 3.27], [2.93, 2.07, 7.52], [6.05, 7.45, 4.47], [9.79, 8.25, 5.27], [2.7, 9.78, 8.82], [9.64, 5.76, 9.93], [1.62, 7.42, 6.75], [0.31, 5.22, 4.53]], "In": [[2.34, 5.52, 2.27], [10.53, 8.11, 2.12], [4.78, 7.26, 10.62], [0.43, 4.2, 7.37], [5.99, 2.69, 5.69], [8.15, 3.24, 8.05], [2.78, 3.37, 10.77], [2.97, 8.39, 2.98], [3.6, 4.94, 5.51], [10.32, 8.79, 9.69], [7.52, 10.55, 3.75], [5.45, 1.31, 8.88], [5.56, 5.19, 2.52], [1.91, 6.65, 9.91], [1.83, 0.44, 0.99], [5.01, 4.61, 8.73]], "O": [[7.98, 3.16, 5.94], [1.23, 10.14, 10.0], [0.16, 7.22, 0.17], [3.39, 9.79, 1.51], [4.39, 6.74, 3.7], [8.91, 6.81, 1.86], [0.49, 5.22, 9.15], [6.28, 6.37, 0.96], [10.69, 3.56, 5.37], [5.99, 8.96, 0.32], [0.54, 0.95, 4.96], [8.95, 1.89, 0.71], [0.7, 8.67, 5.79], [1.75, 0.67, 7.71], [7.0, 5.87, 3.83], [6.84, 8.63, 3.15], [3.38, 6.77, 6.59], [5.17, 4.25, 6.77], [0.88, 5.86, 6.21], [7.19, 1.27, 7.82], [4.11, 10.73, 9.68], [2.79, 9.81, 4.46], [9.03, 4.32, 0.15], [1.22, 4.47, 0.91], [8.84, 0.07, 5.88], [4.49, 1.36, 6.8], [3.5, 1.61, 4.14], [8.81, 8.33, 6.87], [3.05, 7.1, 1.07], [3.45, 9.6, 7.07], [6.41, 3.32, 1.85], [8.92, 9.34, 0.85], [8.99, 1.29, 3.57], [8.63, 7.36, 9.62], [9.66, 6.5, 4.61], [6.62, 3.41, 9.5], [3.86, 4.12, 1.8], [3.85, 2.72, 9.04], [6.2, 0.75, 5.03], [8.7, 5.26, 8.1], [9.5, 9.32, 3.77], [9.31, 10.51, 9.02], [3.5, 5.27, 9.95], [6.31, 6.88, 6.29], [0.97, 2.11, 10.52], [10.01, 4.42, 2.94], [6.53, 9.02, 8.11], [1.26, 7.08, 3.22], [6.55, 0.99, 10.68], [5.37, 8.98, 5.41], [5.04, 3.77, 4.16], [2.36, 3.57, 6.75], [3.68, 1.64, 1.03], [2.05, 4.48, 4.08], [1.15, 8.03, 8.43], [10.05, 2.38, 7.73], [5.75, 0.55, 2.52], [0.75, 1.86, 2.43], [3.62, 8.08, 9.11], [0.74, 9.94, 2.22], [5.82, 6.56, 8.79]], "Sn": [[4.35, 10.73, 5.26], [4.82, 8.07, 7.27], [7.99, 10.22, 7.5], [5.0, 10.66, 0.76], [7.45, 8.0, 1.29], [9.53, 1.94, 5.5], [4.71, 2.35, 2.67], [10.46, 3.2, 1.23], [7.61, 6.97, 7.87]], "Zn": [[1.69, 2.47, 4.18], [8.34, 0.19, 0.03], [1.52, 10.37, 5.97], [0.24, 1.08, 8.97]]}}, "density": {"method": "The volume that VASP's r²SCAN+rVV10 gave after the learned potential's quench.", "known_error": "It was 4% from the measured density (root mean square) in 45 oxide glasses and dense films.", "g_per_cm3": 6.42}, "thermal_conductivity": {"method": "Calculated by the harmonic theory of Allen and Feldman, in r²SCAN+rVV10 without spin, by our plane-wave PAW DFT code. That relaxed the cell's atoms again at its volume, to 0.003 eV/Å, and found its force constants by perturbation theory, at 500 eV and Γ. They were interpolated to 4×4×4 wavevectors, with the long-ranged forces of the Born charges. A mode's diffusivity sums its couplings to the others by the heat flux, and we gave that sum's delta function a Gaussian's standard deviation of 1 meV, which is four spacings of the lower half of the modes. The modes have Bose–Einstein statistics, and the structure is frozen at every temperature. Anharmonicity, the long free paths of sound waves, any electrons' heat and a film's interfaces are left out.", "known_error": "It usually reads low, and it failed its check on films. For about 55 bulk oxide glasses at room temperature, it gave a median 0.8 of the measured value, and 0.65 to 1.1 for eight in ten. About a quarter of those were measured as diffusivities, which we multiplied by our own heat capacities. For 19 oxide and nitride films the median was 0.8 too, but that range was 0.5 to 1.6, and it predicted the changes between one laboratory's films no better than assuming none. In–Zn and In–Ga–Zn oxides read 0.45 to 0.75, and no oxide of Hf or Zr could be checked. Other temperatures are nearly unchecked, and the cold values can be much lower still, as Si₃N₄'s was at 100 K.", "at_300_k_w_per_m_k": 0.842, "along_x_y_and_z_at_300_k_w_per_m_k": [0.857, 0.882, 0.787], "by_temperature_w_per_m_k": {"100 K": 0.471, "150 K": 0.622, "200 K": 0.724, "250 K": 0.794, "300 K": 0.842, "400 K": 0.901, "500 K": 0.932, "600 K": 0.951}}, "dielectric_response": {"method": "Perturbation theory in r²SCAN+rVV10 by our DFT code, on a shifted 2×2×2 mesh, with the ions' part from the harmonic modes at Γ. One soft mode can dominate that part in a cell.", "known_error": "These weren't themselves checked against measurements. In 356 oxide cells both constants were a median 2% above those of a method in VASP, whose static constant erred by about 25% against measured oxides. That one was 1.6 to 1.8 times too high for five of nine films with much La or Zr, and only 0.4 to 0.6 of the four highest measured constants, those of Nb₂O₅, SrTa₂O₆, LaLuO₃ and a bismuth borate.", "electronic_dielectric_constant": 4.22, "static_dielectric_constant": 16.3, "mean_born_charges_e": {"Ga": 3.03, "In": 3.27, "O": -2.1, "Sn": 4.02, "Zn": 2.25}}, "notes_on_the_results": {"remarks": ["1 of the 6 melts showed Bragg peaks at first, and ended amorphous only when cooled again, faster.", "One melt gave no relaxation. The relaxation stalled."]}, "run_times": ["r²SCAN+rVV10 relaxation, perturbation theory with a field and Allen–Feldman sums in our DFT code (100 atoms): 603 s on 16 vCPUs (AMD EPYC)."]}